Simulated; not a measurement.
{"formula": "CsCeNb2O7", "space_group": "P4/mmm", "property": "effective masses", "method": {"name": "r²SCAN+U without spin–orbit coupling or phonons, as the bare bands' conductivity masses, averaged over each edge's carriers at 300 K", "program": "The DFT code and BoltzTraP2 26.3.1"}, "notes": ["A carrier's mass is the harmonic mean over directions.", "The distance to the next band is the least at one k-point, among the states within 0.1 eV of the edge.", "The moments are held in their order, which a real crystal may have lost at 300 K. Another order, even of nearly the same energy, can halve or double a heavy mass.", "Values are capped at 50 mₑ. A heavier mass is only rough, and the interpolation's noise can make it far too light.", "These masses can depend strongly on the U, and with the same U two codes differed by a quarter in one of our tests. Real carriers in such a crystal may hop as small polarons, which are left out.", "The remaining notes are on the crystal's structure and ground state.", "In our tests on UO₂, CeO₂ and CeF₃, the gap in r²SCAN+U was about 1 to 3 eV too narrow (against the measured gaps in Chen and Kaltsoyannis, J. Phys. Chem. C 126, 11426, 2022; Lukens et al., Chemical Science, 2023; and Itoh et al., Journal of Luminescence, 2009).", "r²SCAN+U can choose the wrong magnetic order, or give one to a crystal that really has none."], "caution": "Some of these results are doubtful; see the notes after them.", "values": {"electron_mass_mₑ": 0.57, "electron_masses_by_direction_mₑ": {"in the ab plane": 0.38, "along c": "over 50"}, "electron_density_of_states_mass_mₑ": 1.3, "effective_density_of_conduction_states_at_300_K_per_cm3": 3.5e+19, "distance_to_the_next_conduction_band_of_its_spin_eV": 0.17, "hole_mass_mₑ": "over 50", "hole_masses_by_direction_mₑ": {"in the ab plane": "over 50", "along c": "over 50"}, "hole_density_of_states_mass_mₑ": 29, "effective_density_of_valence_states_at_300_K_per_cm3": 4e+21, "distance_to_the_next_valence_band_of_its_spin_eV": 1.42}, "structure": {"cell": {"a": 3.899, "c": 11.318}, "sites": [["Cs", "1a", 0, 0, 0], ["Ce", "1b", 0, 0, 0.5], ["Nb", "2h", 0.5, 0.5, 0.3018], ["O", "1d", 0.5, 0.5, 0.5], ["O", "2h", 0.5, 0.5, 0.145], ["O", "4i", 0, 0.5, 0.3392]], "relaxed_in": "r²SCAN+U (U = 1 eV on Ce)", "starting_structure": "a calculated one from the Alexandria database"}, "ground_state": {"method": "r²SCAN+U", "program": "dft", "energy_above_hull_meV_per_atom": 22, "magnetic_order": "antiferromagnetic"}, "notes_on_the_results": {"notes": ["Electrons: 0.38 mₑ in the ab plane and over 44000 along c, with a harmonic mean of 0.57. Their density-of-states mass, with all bands and valleys, is 1.26 mₑ. At the edge's own wavevector, the next band of its spin lies 0.20 eV higher. Among the states within 0.1 eV of the edge, that vertical distance falls to about 0.17 eV.", "Holes: 96 mₑ in the ab plane and over 100000 along c, with a harmonic mean of 140. Their density-of-states mass, with all bands and valleys, is 29.4 mₑ. At the edge's own wavevector, the next band of its spin lies 1.61 eV lower. Among the states within 0.1 eV of the edge, that vertical distance falls to about 1.42 eV.", "The gap of these bands, 0.59 eV, is well under HSE06's, 2.09, so their edges may be other states than the real ones, or have other shapes.", "The conduction band may be cerium's 4f, which r²SCAN misplaces.", "The magnetic cell is twice as large as the crystal's primitive cell. That folds the bands, so the next band can be the same one, brought from another wavevector."], "on_the_method": {"known_error": "We have no test on magnets or on bands as narrow as its holes', whose masses depend strongly on the functional and the U, and whose real carriers often hop as small polarons."}}, "run_times": {"this_property": ["r²SCAN+U single point with band energies, 7 runs (22 atoms, 128 k-points, spin-polarised): from 37 s (bands at 86 k-points) to 3.0 min (bands at 320 k-points) on 16 vCPUs, summing to 10 min.", "BoltzTraP2, band interpolation and Boltzmann transport (22 atoms, 6 bands, 270 irreducible k-points): 7 s on 4 vCPUs (Intel Xeon).", "Together these used 2.8 vCPU-hours."]}}